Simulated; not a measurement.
{"formula": "Ni2RhBi4", "space_group": "C2/m", "property": "relaxed structure and formation energy", "method": {"name": "r²SCAN", "program": "dft", "known_error": "On compounds other than oxides and halides in our tests, it missed measured formation enthalpies by 0.06 eV per atom and volumes by 1.6% on average. Its competing phases and elements may have used any of our builds. Put on one zero, their energies agreed within 0.13 meV per atom in nine of ten, but about one magnetic run in fifty ended in another state."}, "notes": ["A learned potential took the relaxation's first steps, and DFT finished it. No distortion of lower symmetry was looked for, except any that an order of spins or orbitals brings, so the crystal may be unstable against one.", "The values with spin–orbit coupling rest on a further run, with no atom moved. All the others leave it out. In our tests on four compounds of Pb, formation energies lay 0.12 eV per atom below measured enthalpies on average without the coupling, and 0.03 below with it.", "The hull is built from a list of measured and predicted phases of these elements, in the same method. Most of those were relaxed by a learned potential and then loosely by DFT, which in a few left the potential's cell as it was.", "In our tests the cohesive energies of 22 transition metals missed by 0.4 eV per atom on average, and a compound carries its elements' errors in proportion.", "Without spin–orbit coupling, which lowers free atoms of Tl, Pb, Bi and Po, the cohesive energy is too high.", "The states at the Fermi level are averaged over about 0.1 eV.", "A label such as Bi1 counts that element's sites, in the structure's order.", "The formation energy is relative to ferromagnetic fcc Ni, fcc Rh and rhombohedral Bi.", "Our list of phases has no other structure of this formula, so none was compared."], "structure": {"cell": {"a": 12.994, "b": 4.034, "c": 6.922, "beta": 121.08}, "sites": [["Ni", "4i", 0.2506, 0, 0.2575], ["Rh", "2a", 0, 0, 0], ["Bi", "4i", 0.1303, 0, 0.4699], ["Bi", "4i", 0.3705, 0, 0.0425]], "relaxed_in": "r²SCAN", "before_relaxation": {"source": "a calculated one from the Alexandria database", "space_group": "C2/m", "cell": {"a": 13.052, "b": 4.099, "c": 6.923, "beta": 120.81}, "sites": [["Ni", "4i", 0.2494, 0, 0.2585], ["Rh", "2a", 0, 0, 0], ["Bi", "4i", 0.1279, 0, 0.473], ["Bi", "4i", 0.371, 0, 0.042]]}}, "values": {"formation_energy_eV_per_atom": -0.059, "energy_above_hull_meV_per_atom": 41, "cohesive_energy_eV_per_atom": 3.47, "band_gap_eV": 0.0, "states_at_fermi_level_per_eV_per_atom": 0.5, "unenhanced_sommerfeld_coefficient_mJ_per_K2_per_mol_of_atoms": 1.17, "density_g_per_cm3": 11.29, "volume_Å3_per_atom": 22.19, "magnetic_order": "none", "formation_energy_with_spin_orbit_eV_per_atom": 0.001, "band_gap_with_spin_orbit_eV": 0.0, "states_at_fermi_level_with_spin_orbit_per_eV_per_atom": 0.52, "dimensions_of_bonding": 3, "is_polar": false, "nearest_neighbours_Å": {"Ni–Bi": 2.64, "Rh–Bi": 2.74}, "neighbours": {"Ni": "6 Bi (1 at 2.64, 3 at 2.65 and 2 at 2.74 Å) and 1 Rh at 2.79 Å", "Rh": "6 Bi (4 at 2.74 and 2 at 2.79 Å) and 2 Ni at 2.79 Å", "Bi1": "3 Ni (1 at 2.64 and 2 at 2.65 Å) and 1 Rh at 2.79 Å", "Bi2": "3 Ni (1 at 2.65 and 2 at 2.74 Å) and 2 Rh at 2.74 Å"}, "shortest_distances_of_other_pairs_Å": {"Bi–Bi": 3.51, "Ni–Ni": 3.92}, "lowest_mixture_of_other_formulas": [{"formula": "RhBi3", "space_group": "Im-3", "share_of_atoms": 0.571, "formation_energy_eV_per_atom": -0.176, "structure_is_by_analogy": true}, {"formula": "Ni", "share_of_atoms": 0.286}, {"formula": "Bi", "share_of_atoms": 0.143}], "energy_above_that_mixture_meV_per_atom": 41}, "notes_on_the_results": {"notes": ["No lower state came from starting with parallel or opposed spins."]}, "run_times": {"relaxation_and_ground_state": ["The learned potential PET-OMat, first guess at the structure, which DFT may not use (7 atoms): 12 s on 4 vCPUs (AMD EPYC).", "r²SCAN single point, 10 runs (7 atoms): from 11 s (225 k-points, light settings) to 26 s (560 k-points) on 4 vCPUs (AMD EPYC), summing to 2.8 min.", "r²SCAN single point, 5 runs (14 atoms, spin-polarised, light settings): from 13 s (120 k-points) to 25 s (144 k-points) on 16 vCPUs (AMD EPYC), summing to 85 s.", "r²SCAN relaxation (7 atoms, 270 k-points, 5 steps): 10 s on 16 vCPUs (AMD EPYC).", "r²SCAN single point with band energies (7 atoms, 288 k-points, bands at 372 k-points): 18 s on 16 vCPUs (AMD EPYC).", "r²SCAN single point with density of states (7 atoms, 135 k-points, 1,080-point k-mesh for the density of states): 10 s on 16 vCPUs (AMD EPYC).", "r²SCAN+SOC single point with density of states (7 atoms, 135 k-points, 1,080-point k-mesh for the density of states): 30 s on 16 vCPUs (AMD EPYC).", "Together these used 53 vCPU-minutes."]}}